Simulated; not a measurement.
{"formula": "IrIn2Sn", "space_group": "Cmcm", "property": "electric field gradients and quadrupole couplings", "method": {"name": "r²SCAN", "program": "dft", "known_error": "These runs use's own PAW data, which differ from the ground state's."}, "notes": ["The gradients are for atoms at rest. Vzz is the tensor's principal value of largest size. A coupling is the size of eQVzz/h, for the isotope's tabulated quadrupole moment Q (Stone, IAEA, INDC(NDS)-0833, 2021).", "Spin–orbit coupling is left out, which can move the gradients at and beside Ir, In and Sn. In our tests it moved some heavy elements' by next to nothing, and Bi's in Bi₂Se₃ by over half.", "The remaining notes are on the crystal's structure and ground state.", "r²SCAN puts grey tin, the reference for Sn, about 0.1 eV per atom too far below white tin, the metal (against the real difference in Mehl et al., arXiv:2010.07168). So a metal's formation energy can be about 0.1 eV too high for each Sn atom, as our fit to measured intermetallics also finds, with a wide scatter. That changes its energy above the hull only where elemental Sn is a competing phase."], "caution": "Some of these results are doubtful; see the notes after them.", "structure": {"cell": {"a": 3.974, "b": 9.443, "c": 9.027}, "sites": [["Ir", "4c", 0, 0.2231, 0.25], ["In", "8f", 0, 0.3586, 0.5489], ["Sn", "4c", 0, 0.9295, 0.25]], "relaxed_in": "r²SCAN", "starting_structure": "a calculated one from the Alexandria database"}, "values": {"sites": {"Ir": {"Vzz_1e21_V_per_m2": 7.3, "asymmetry": 0.81, "Vzz_axis": "along a", "isotope": "191Ir", "quadrupole_coupling_size_MHz": 144, "highest_NQR_line_MHz": 79.5}, "In": {"Vzz_1e21_V_per_m2": -5.36, "asymmetry": 0.32, "isotope": "115In", "quadrupole_coupling_size_MHz": 100, "highest_NQR_line_MHz": 16.5}, "Sn": {"Vzz_1e21_V_per_m2": 29.6, "asymmetry": 0.52}}}, "ground_state": {"method": "r²SCAN", "program": "dft", "energy_above_hull_meV_per_atom": 124, "magnetic_order": "none"}, "notes_on_the_results": {"notes": ["By Löwdin's projections in the DFT code, Ir's d orbitals hold 8.21 electrons, and dxy + dx²−y² − (dxz + dyz)/2 − dz² is −0.04, with z along the axis of Vzz. These counts move charge from anions to cations, so they compare only between sites with like neighbours, and to about 0.03 electron. A positive imbalance makes Vzz more positive, but uneven p orbitals, which aren't counted, often outweigh it.", "The gradient at Ir is less sure than the known error says.", "At In and Sn, a coarser mesh of k-points may change the gradient by up to a quarter, or by 0.04 × 10²¹ V/m² where it is small.", "Where the asymmetry is near 1, Vzz's sign and axis say little."]}, "run_times": {"this_property": ["r²SCAN single point with electric field gradients (8 atoms, 2,520 k-points): 88 s on 4 vCPUs (Intel Xeon).", "r²SCAN single point with electric field gradients on a coarser k-mesh as a check (8 atoms, 1,176 k-points): 36 s on 4 vCPUs (Intel Xeon).", "r²SCAN single point (8 atoms, 640 k-points): 34 s on 4 vCPUs (AMD EPYC).", "Together these used 11 vCPU-minutes."]}}